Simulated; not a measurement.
{"property": "adsorption energy", "adsorbate": "F", "adsorbate_name": "fluorine atom", "adsorbate_formula": "F", "surface": "bare Ni(111)", "series": ["Adsorption of single atoms on bare Ni(111), changing the element", "Adsorption of the radicals CH3, NH2, OH and F on bare Ni(111), changing the element", "Adsorption of F on the close-packed faces of bare metals, changing the metal"], "definition": "The energy of the slab with one adsorbate, less those of the relaxed clean slab and the free adsorbate, so that a negative one means binding. It has no zero-point, thermal or spin–orbit term.", "method": "Plane-wave PAW DFT, with a dipole correction and Gaussian smearing of 0.2 eV, extrapolated to none. r²SCAN+rVV10 relaxed the slabs at a cutoff of 570 eV with a shifted 2×2 mesh, and their energies are single points with a shifted 3×3 mesh. rev-vdW-DF2, vdW-DF2 and RPBE each relaxed the lowest structure and its references again, with no search of its own (so a looser form may be lower in it) and with the slab scaled to its own lattice, at 510 eV (570 for vdW-DF2). The free adsorbate is in a box, at Γ with 0.01 eV of smearing. The DFT code's cutoffs are the middle of a smooth edge, and its single points have its search for lower electronic states. Its runs with the adsorbate are spin-polarised, with a free moment.", "slab": "The slab was cut from the bulk crystal, with 4 atomic layers. The lowest 2 are held at the bulk's places. Its cell has 64 Ni, and one adsorbate on one side, which is 1.20 per nm².", "search": "The learned potential PET-MAD with D3 and another learned potential proposed poses from 128 starts and 8 further moves. DFT took a few steps in 5 trials, and went on to relax 3. The search didn't look for reactions with the surface or for sites beneath it, which may lie lower. Starts were put in contact, so a barrier may lie between the gas and a structure here.", "known_errors": "Against 21 measured energies of atoms, CH₃, CO and NO on late transition metals, most at a higher coverage than ours, r²SCAN+rVV10 failed our check. It missed them by 0.55 eV on average (23% of their mean), always binding too strongly, and changes between like cases by 0.14 eV (38%). The other methods' errors in the energies were 20% in rev-vdW-DF2, 8% in vdW-DF2 and 8% in RPBE. For CO and NO alone r²SCAN+rVV10's error was 51%, and it put CO on another site on 4 of 5 metals where it is measured on top. None of those adsorbates had F. Against the RPA on its own structures, on Cu, Ru, Mo and TiN, r²SCAN+rVV10 bound molecules more strongly by 0.42 eV on average (44%, in 38 cases), and atoms and radicals by 0.45 eV (12%, in 17). rev-vdW-DF2 did so by 21% and 13%. In 70 random cases, two searches that were at least as thorough as this one differed by over 0.05 eV in five (by up to 1.2 eV, or about 50%), and in a sixth only one of them found a minimum with the molecule whole. So a lower structure is missed in a few per cent or more. In 25 cases, 1.3 to 2 times the area moved the energy by 0.02 eV on average (1%), and 0.19 at most. On ten metallic faces two more held layers moved CO's and O's energies by 0.06 eV on average (2%), and by 0.13 at most.", "adsorption_energy_eV": {"r²SCAN+rVV10": -4.3, "rev-vdW-DF2": -4.12, "vdW-DF2": -3.95, "RPBE": -3.67}, "the_same_from_half_of_F2_eV": {"r²SCAN+rVV10": -3.44, "rev-vdW-DF2": -2.94, "vdW-DF2": -3.04, "RPBE": -2.69}, "in_r²SCAN+rVV10": {"geometry": {"about": "A bond here is a distance within 0.4 Å of the sum of two covalent radii, or 0.3 Å with H.", "binding": "It is bonded to 3 Ni of the surface, in a hollow with no atom of the next layer beneath it.", "bonds_to_the_surface": {"adsorbate F to surface Ni": {"ang": [2.01, 2.02, 2.02], "bond_index_ICOBI": [0.16, 0.15, 0.15]}}, "height_of_its_lowest_F_over_the_outermost_Ni_ang": 1.43, "largest_move_in_the_slab_but_for_H_ang": {"Ni": 0.07}, "shortest_distance_to_its_periodic_images_ang": 9.8}, "parts_of_the_energy_eV": {"straining_the_slab": 0.1, "joining_the_two_in_those_shapes": -4.4}, "rVV10's_term_within_the_whole_eV": -0.09, "bader_charges_e": {"net_on_the_adsorbate's_atoms": -0.69, "at_its_closest_bonds_before_and_after": {"surface Ni": [-0.03, 0.2]}}, "work_function_clean_and_covered_eV": [4.99, 5.16], "d_band_centre_of_the_clean_site_from_the_fermi_level_eV": {"Ni": -1.88}, "moments_muB": {"free_adsorbate": 1.0, "clean_slab": 50.65, "slab_with_the_adsorbate": 50.58, "of_which_on_the_adsorbate_by_hirshfeld": 0.08, "sum_of_the_slab's_atoms'_sizes_clean_and_covered": [50.6, 50.5]}, "vibrations": {"about": "Harmonic and unscaled. The slab is fixed but for atoms bonded to the adsorbate (unless 6.5 or more times as heavy as their partner), so some modes are partly the slab's. The zero-point change is with all of it fixed. The adsorbed list has only modes with over 12% of their kinetic energy on the adsorbate. Modes against the surface are rough, and those under 100 cm⁻¹ aren't listed.", "adsorbed_per_cm": [403], "change_of_zero_point_energy_on_adsorption_eV": 0.05}, "other_relaxed_structures": [{"binding": "It is bonded to 3 Ni of the surface, in a hollow with an atom of the next layer beneath it.", "closest_bonds": ["adsorbate F to surface Ni, 2.03 Å", "adsorbate F to surface Ni, 2.04 Å"], "energy_from_the_same_zero_eV": -4.16}], "structure": {"about": "In Å, from the slab's nearest atom, with z along the outward normal.", "cell_ang": [[9.801, 0.0, 0.0], [-4.901, 8.488, 0.0], [0.0, 0.0, 23.0]], "adsorbate": ["F 1.26 -0.73 1.39"], "nearest_atoms_of_the_slab": ["Ni 0.00 0.00 0.00", "Ni 2.53 0.00 0.00", "Ni 1.27 -2.20 0.00", "Ni -1.22 -2.17 -0.06", "Ni 1.27 2.14 -0.06", "Ni 3.76 -2.17 -0.06", "Ni 0.04 -1.43 -2.03", "Ni 1.26 0.68 -2.03", "Ni 2.48 -1.43 -2.03", "Ni -2.42 -0.03 -0.05"]}}, "as_the_other_functionals_relaxed_it": {"rev-vdW-DF2": {"lattice_longer_by_percent": 0.9, "bond_from_its_F_to_Ni_ang": 2.04}, "vdW-DF2": {"lattice_longer_by_percent": 4.4, "bond_from_its_F_to_Ni_ang": 2.09}, "RPBE": {"lattice_longer_by_percent": 2.5, "bond_from_its_F_to_Ni_ang": 2.08}}, "orbital_levels_from_the_vacuum_eV": {"about": "An empty level within 1.2 eV of the vacuum is left out.", "r²SCAN+rVV10": {"free_adsorbate": {"highest_filled": -10.74, "lowest_empty": -8.07}}}, "runs_below": "They are those on the slab with its adsorbate, and any that ran out of memory. The references' had like inputs, and are left out with their warnings. The first steps were stopped after six on purpose, which the DFT code can call a failure.", "run_times": ["relaxations with a learned potential, and not DFT (65 atoms): 4 s on one shared H100.", "search for poses with the learned potential PET-MAD-S 1.6.0 and D3 (65 atoms): 359 s on 16 vCPUs (AMD EPYC).", "r²SCAN+rVV10 first steps from several poses in the DFT code, 2 runs (65 atoms): 260 to 1,272 s each on 8 vCPUs (AMD EPYC).", "r²SCAN+rVV10 relaxation (65 atoms): 296 s on 8 vCPUs (AMD EPYC).", "r²SCAN+rVV10 forces at displaced structures, for vibrations, in the DFT code (65 atoms): 3,511 s on 8 vCPUs (AMD EPYC).", "r²SCAN+rVV10 single point, 2 runs (65 atoms): 393 to 765 s each on 16 vCPUs (AMD EPYC).", "rev-vdW-DF2 relaxation (65 atoms): 137 s on 8 vCPUs (AMD EPYC).", "rev-vdW-DF2 single point (65 atoms): 184 s on 16 vCPUs (AMD EPYC).", "vdW-DF2 relaxation (65 atoms): 283 s on 8 vCPUs (AMD EPYC).", "vdW-DF2 single point (65 atoms): 231 s on 16 vCPUs (AMD EPYC).", "RPBE relaxation (65 atoms): 108 s on 8 vCPUs (AMD EPYC).", "RPBE single point (65 atoms): 214 s on 16 vCPUs (AMD EPYC)."]}